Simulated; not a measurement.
{"formula": "MgTeF6", "space_group": "R-3", "property": "spin–orbit splittings at the band edges", "method": {"name": "r²SCAN with spin–orbit coupling", "program": "dft", "known_error": "In our tests on 11 semiconductors with no atom heavier than tellurium, r²SCAN's split-off energies were typically 5% under the measured ones (in Carrier and Wei, arXiv:cond-mat/0403409), while its gaps are usually too narrow, and its spin splittings have had only one test against measurement (Sakano et al., arXiv:1205.3005)."}, "notes": ["The bands, and so the gap, were made self-consistent with spin–orbit coupling, with no atom moved.", "The crystal has an inversion, which with time reversal keeps every level twofold, so no band's spins are split.", "Coordinates of k are in the reciprocal axes of the conventional cell.", "The remaining notes are on the crystal's structure and ground state.", "The gap of a halide in r²SCAN is typically 25 to 35% too narrow, by our tests.", "With spin–orbit coupling a gap in r²SCAN is usually too narrow, so it needn't be nearer the real one than the gap without."], "values": {"r²SCAN_gap_without_the_coupling_eV": 4.82, "r²SCAN_gap_with_the_coupling_eV": 4.61, "valence_top_at": "near k = (0.28, −0.11, 1.49)", "conduction_bottom_at": "zone-boundary point k = (0.5, 0, 0.5)", "valence_spin_splitting_meV": 0, "valence_spin_splitting_coefficient_α_eV_Å": 0, "conduction_spin_splitting_meV": 0, "conduction_spin_splitting_coefficient_α_eV_Å": 0}, "structure": {"cell": {"a": 5.287, "c": 14.192}, "sites": [["Mg", "3a", 0, 0, 0], ["Te", "3b", 0, 0, 0.5], ["F", "18f", 0.0094, 0.3838, 0.7482]], "relaxed_in": "r²SCAN", "starting_structure": "a calculated one, made by putting other elements into a structure from the Materials Project or the Crystallography Open Database and relaxing it with the learned potential PET-OMat"}, "ground_state": {"method": "r²SCAN", "program": "dft", "energy_above_hull_meV_per_atom": 101, "magnetic_order": "none"}, "notes_on_the_results": {"notes": ["Without the coupling, the conduction edge at the zone-boundary point k = (0, 0, 1.5) has three levels within 896 meV. With it, the second pair of levels there lies 961 meV higher than the first, and the third 1.39 eV higher. The closest fit to one threefold level has a split-off energy of 851 meV. That doesn't count as a value, since levels so far apart may be unrelated, and fit by chance.", "Without the coupling, the valence edge isn't a threefold level that lies clear of the other bands, so it gets no split-off energy."]}, "run_times": {"this_property": ["r²SCAN+SOC single point with band energies (8 atoms, 98 k-points, with a search for the band edges over many further k-points): 10 s on 16 vCPUs (AMD EPYC)."]}}